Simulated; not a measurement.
{"formula": "Tl2MnGaO6", "space_group": "P1", "property": "Bader charges", "method": {"name": "r²SCAN, with Bader's analysis of the density", "program": "our DFT code", "known_error": "In our tests on over 100 crystals, our DFT code's and VASP's mean charges of an element differed by 0.01 e in the median, and by about 0.3 e at most, in perchlorates, where our DFT code's match a calculation with all the electrons."}, "notes": ["A Bader charge is not an oxidation state: in a salt it's usually smaller, and in an alloy it also counts how the atoms share the space.", "Our own script averages the atoms' charges, and gives any maximum of the density on a bond between two like atoms of a non-metal or metalloid to those atoms.", "The values leave out spin–orbit coupling.", "The remaining notes are on the crystal's structure and ground state.", "r²SCAN can choose the wrong magnetic order, or give one to a crystal that really has none."], "caution": "The crystal's structure or ground state is in some doubt; see the notes after the results.", "structure": {"cell": {"a": 5.303, "b": 5.408, "c": 5.429, "alpha": 61.45, "beta": 89.96, "gamma": 61.94}, "sites": [["Tl", "1a", 0, 0, 0], ["Tl", "1a", 0.4863, 0.0083, 0.4965], ["Mn", "1a", 0.2609, 0.4733, 0.8061], ["Ga", "1a", 0.7596, 0.4702, 0.3046], ["O", "1a", 0.039, 0.34, 0.0819], ["O", "1a", 0.1236, 0.3382, 0.5933], ["O", "1a", 0.4094, 0.5588, 0.0663], ["O", "1a", 0.5097, 0.5646, 0.5725], ["O", "1a", 0.6406, 0.9304, 0.1038], ["O", "1a", 0.8892, 0.9979, 0.5725]], "relaxed_in": "r²SCAN", "starting_structure": "a calculated one from the Alexandria database"}, "values": {"mean_charges_e": {"Tl": 1.6, "Mn": 1.83, "Ga": 2.0, "O": -1.17}, "mean_basin_volumes_Å3": {"Tl": 15.5, "Mn": 7.9, "Ga": 7.0, "O": 11.6}}, "ground_state": {"method": "r²SCAN", "program": "our DFT code", "energy_above_hull_meV_per_atom": 98, "magnetic_order": "antiferromagnetic", "kind_of_order_is_decided_in_this_method": false}, "notes_on_the_results": {"notes": ["The remaining notes are on the crystal's structure and ground state.", "The magnetic order is undecided, since the lowest states are too close to rank with confidence.", "Without a U, the gap in r²SCAN of a compound with moments on an open d shell can be several times too narrow."]}, "run_times": {"this_property": ["Our DFT code, r²SCAN single point with Bader charges (20 atoms, 450 k-points, spin-polarised): 2.6 min on 16 vCPUs (Intel Xeon)."]}}